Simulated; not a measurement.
{"formula": "WN", "space_group": "P-6m2", "property": "lattice thermal conductivity", "of": {"temperature_K": 300}, "method": {"name": "harmonic phonons by finite displacements in r²SCAN", "program": "Our DFT code for the forces and phonopy 4.13 for the interpolation, with our own scripts for the force constants and sums", "known_error": "In our tests of r²SCAN, 11 of 136 crystals with a measured structure had an imaginary mode, and in 7 crystals whose lowest mode was at 20i to 73i cm⁻¹, VASP's lay within 9 cm⁻¹ of it."}, "notes": ["The electrons are smeared by 0.15 eV, which weakens any anomaly that comes from the Fermi surface.", "In a metal an imaginary mode can depend on the functional: in our test on a compound without moments, one of about 70i cm⁻¹ in r²SCAN was a real 75 in PBEsol.", "The k-points can move a metal's low modes far: in our tests a denser mesh raised one by half in one metal, and made a large imaginary one real in another.", "The values leave out spin–orbit coupling.", "The remaining notes are on the crystal's structure and ground state.", "A real form can lie above another if it is made at high pressure or temperature. DFT can also misrank two forms, as r²SCAN puts rutile above anatase, and hcp Co above bcc."], "values": {"conductivity_W_per_m_K": null}, "structure": {"cell": {"a": 2.852, "c": 2.891}, "sites": [["W", "1a", 0, 0, 0], ["N", "1d", "1/3", "2/3", 0.5]], "relaxed_in": "r²SCAN", "starting_structure": "a calculated one from the Materials Project"}, "ground_state": {"method": "r²SCAN", "program": "our DFT code", "energy_above_hull_meV_per_atom": 326, "magnetic_order": "none"}, "notes_on_the_results": {"notes": ["No conductivity was calculated, since the Boltzmann equation needs every phonon to be real.", "There are imaginary modes at 1 of the 13 wavevectors that were calculated. The lowest calculated mode is 214i cm⁻¹ at K. It has 100% of its kinetic energy on N, and moves the atoms mostly along c. N moves furthest. So the crystal, as calculated, would distort at 0 K, unless zero-point motion prevents it. Heat can make such a structure stable, which harmonic phonons can't show.", "The remaining notes are on the crystal's structure and ground state.", "The crystal lies 326 meV per atom above another structure of this formula, one from OQMD in space group Pm-3m."]}, "run_times": {"this_property": ["Our DFT code, r²SCAN single point, 2 runs (2 atoms): 5 s (24×24×24 k-mesh) and 15 s (13,524 k-points) on 4 vCPUs.", "Our DFT code, r²SCAN single point, 29 runs: from 18 s (2 atoms, 24×24×24 k-mesh) to 82 s (8 atoms, 3,456 k-points) on 16 vCPUs, summing to 26 min.", "phonopy, phonon spectrum and thermal properties from given force constants (2 atoms): 2 s on 4 vCPUs (Intel Xeon).", "phonopy, phonon density of states from given force constants (2 atoms): 3 s on 4 vCPUs (Intel Xeon).", "Together these used 6.8 vCPU-hours."]}}